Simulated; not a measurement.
{"formula": "Ca2Pd2Bi", "space_group": "Immm", "property": "Bader charges", "method": {"name": "r²SCAN, with Bader's analysis of the density", "program": "our DFT code", "known_error": "In our tests on over 100 crystals, our DFT code's and VASP's mean charges of an element differed by 0.01 e in the median, and by about 0.3 e at most, in perchlorates, where our DFT code's match a calculation with all the electrons."}, "notes": ["A Bader charge is not an oxidation state: in a salt it's usually smaller, and in an alloy it also counts how the atoms share the space.", "Our own script averages the atoms' charges, and gives any maximum of the density on a bond between two like atoms of a non-metal or metalloid to those atoms.", "Electrons between the atoms, as in an electride, count as an atom's unless the density has a maximum there.", "The values leave out spin–orbit coupling."], "structure": {"cell": {"a": 4.613, "b": 5.918, "c": 8.608}, "sites": [["Ca", "4i", 0, 0, 0.2981], ["Pd", "4g", 0, 0.2742, 0], ["Bi", "2b", 0, 0.5, 0.5]], "relaxed_in": "r²SCAN", "starting_structure": "a calculated one from the Alexandria database"}, "values": {"mean_charges_e": {"Ca": 1.39, "Pd": -1.02, "Bi": -0.74}, "mean_basin_volumes_Å3": {"Ca": 14.5, "Pd": 26.9, "Bi": 34.7}}, "ground_state": {"method": "r²SCAN", "program": "our DFT code", "energy_above_hull_meV_per_atom": 48, "magnetic_order": "none"}, "run_times": {"this_property": ["Our DFT code, r²SCAN single point with Bader charges (5 atoms, 756 k-points): 15 s on 4 vCPUs (AMD EPYC)."]}}